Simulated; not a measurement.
{"formula": "K2HfCl6", "space_group": "P2_1/c", "property": "electric field gradients and quadrupole couplings", "method": {"name": "r²SCAN+rVV10", "program": "dft", "known_error": "In our tests on 74 crystals, 83 quadrupole couplings of various elements lay typically 10% from the measured ones, and within 25% four times in five, though small ones can be far off."}, "notes": ["The gradients are for atoms at rest. Vzz is the tensor's principal value of largest size. A coupling is the size of eQVzz/h, for the isotope's tabulated quadrupole moment Q (Stone, IAEA, INDC(NDS)-0833, 2021). A site's number counts its element's sites in the structure's order.", "Spin–orbit coupling is left out, which can move the gradients at and beside Hf. In our tests it moved some heavy elements' by next to nothing, and Bi's in Bi₂Se₃ by over half.", "The remaining notes are on the crystal's structure and ground state.", "The gap of a halide in r²SCAN+rVV10 is typically 25 to 35% too narrow, by our tests."], "structure": {"cell": {"a": 6.963, "b": 7.142, "c": 12.031, "beta": 124.7}, "sites": [["K", "4e", 0.2665, 0.055, 0.7512], ["Hf", "2a", 0, 0, 0], ["Cl", "4e", 0.1796, 0.0054, 0.2437], ["Cl", "4e", 0.2259, 0.7183, 0.0292], ["Cl", "4e", 0.3173, 0.1977, 0.0335]], "relaxed_in": "r²SCAN+rVV10", "starting_structure": "a calculated one from the Alexandria database"}, "values": {"sites": {"K": {"Vzz_1e21_V_per_m2": 0.62, "asymmetry": 0.7, "isotope": "39K", "quadrupole_coupling_size_MHz": 0.908, "highest_NQR_line_MHz": 0.489}, "Hf": {"Vzz_1e21_V_per_m2": -1.57, "asymmetry": 0.52, "isotope": "177Hf", "quadrupole_coupling_size_MHz": 128, "highest_NQR_line_MHz": 26.7}, "Cl1": {"Vzz_1e21_V_per_m2": 4.89, "asymmetry": 0.11, "Vzz_axis": "towards a neighbouring Hf", "isotope": "35Cl", "quadrupole_coupling_size_MHz": 9.65, "highest_NQR_line_MHz": 4.84}, "Cl2": {"Vzz_1e21_V_per_m2": 5.26, "asymmetry": 0.3, "Vzz_axis": "towards a neighbouring Hf", "isotope": "35Cl", "quadrupole_coupling_size_MHz": 10.4, "highest_NQR_line_MHz": 5.27}, "Cl3": {"Vzz_1e21_V_per_m2": 5.04, "asymmetry": 0.26, "Vzz_axis": "towards a neighbouring Hf", "isotope": "35Cl", "quadrupole_coupling_size_MHz": 9.96, "highest_NQR_line_MHz": 5.04}}}, "ground_state": {"method": "r²SCAN+rVV10", "program": "dft", "energy_above_hull_meV_per_atom": 0, "magnetic_order": "none"}, "notes_on_the_results": {"notes": ["By Löwdin's projections, Cl1's p orbital along the axis of Vzz holds 1.76 electrons, and the two across it 1.87 each on average; Cl2's p orbital along the axis of Vzz holds 1.76 electrons, and the two across it 1.87 each on average; Cl3's p orbital along the axis of Vzz holds 1.76 electrons, and the two across it 1.87 each on average. These counts move charge from anions to cations, so they compare only between sites with like neighbours, and to about 0.03 electron. In our tests an imbalance of under 0.2 electron followed the gradient poorly."]}, "run_times": {"this_property": ["r²SCAN+rVV10 single point with electric field gradients (18 atoms, 90 k-points): 14 s on 16 vCPUs (Intel Xeon).", "r²SCAN+rVV10 single point (18 atoms, 90 k-points): 22 s on 16 vCPUs (Intel Xeon).", "Together these used 9.6 vCPU-minutes."]}}